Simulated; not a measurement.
{"formula": "YMgAuZn", "space_group": "F-43m", "property": "Mössbauer parameters", "of": {"nucleus": "197Au"}, "method": {"name": "r²SCAN", "program": "dft", "known_error": "In our tests on ten salts, and no alloy, its splittings missed the measured ones by 0.4 mm/s on average, and by as much where they were small."}, "notes": ["The parameters are for atoms at rest. They are calculated with harder PAW data than usual. Velocities are for the γ ray of 77.3 keV.", "The line was fitted to shifts from −1.47 to +2.45 mm/s, so one outside that range may be further off.", "The values leave out spin–orbit coupling."], "values": {"sites": {"Au": {"isomer_shift_mm_per_s": null, "quadrupole_splitting_mm_per_s": 0}}}, "structure": {"cell": {"a": 6.842}, "sites": [["Y", "4a", 0, 0, 0], ["Mg", "4b", 0.5, 0.5, 0.5], ["Au", "4c", 0.25, 0.25, 0.25], ["Zn", "4d", 0.75, 0.75, 0.75]], "relaxed_in": "r²SCAN", "starting_structure": "a calculated one from the Alexandria database"}, "ground_state": {"method": "r²SCAN", "program": "dft", "energy_above_hull_meV_per_atom": 24, "magnetic_order": "none"}, "notes_on_the_results": {"notes": ["At Au the isomer shift comes out as +5.41 mm/s.", "By Löwdin's projections, Au's d orbitals hold 9.67 electrons. These counts move charge from anions to cations, so they compare only between sites with like neighbours, and to about 0.03 electron.", "The isomer shift is against a source in Pt, from the density at the nucleus by a straight line that is fitted to the measured shifts of 12 sites. It misses those by nearly a fifth of their range, so the shift isn't given as a value."]}, "run_times": {"this_property": ["r²SCAN single point with electric field gradients, 2 runs (4 atoms, 800 eV cutoff): 38 s (17×17×17 k-mesh) and 76 s (23×23×23 k-mesh) on 4 vCPUs (AMD EPYC).", "r²SCAN single point (4 atoms, 14×14×14 k-mesh): 14 s on 4 vCPUs (AMD EPYC).", "Together these used 8.5 vCPU-minutes."]}}